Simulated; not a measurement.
{"formula": "RbK3(SeO4)2", "space_group": "P-3m1", "property": "electric field gradients and quadrupole couplings", "method": {"name": "r²SCAN", "program": "dft", "known_error": "In our tests on 74 crystals, 83 quadrupole couplings of various elements lay typically 10% from the measured ones, and within 25% four times in five, though small ones can be far off."}, "notes": ["The gradients are for atoms at rest. Vzz is the tensor's principal value of largest size. A coupling is the size of eQVzz/h, for the isotope's tabulated quadrupole moment Q (Stone, IAEA, INDC(NDS)-0833, 2021). A site's number counts its element's sites in the structure's order.", "The remaining notes are on the crystal's structure and ground state.", "The gap in r²SCAN is typically 20 to 30% too narrow, by our tests."], "structure": {"cell": {"a": 6.026, "c": 8.307}, "sites": [["Rb", "1a", 0, 0, 0], ["K", "1b", 0, 0, 0.5], ["K", "2d", "1/3", "2/3", 0.2023], ["Se", "2d", "1/3", "2/3", 0.6982], ["O", "2d", "1/3", "2/3", 0.502], ["O", "6i", 0.1852, 0.8148, 0.7686]], "relaxed_in": "r²SCAN", "starting_structure": "a calculated one, made by putting other elements into a structure from the Materials Project or the Crystallography Open Database and relaxing it with the learned potential PET-OMat"}, "values": {"sites": {"Rb": {"Vzz_1e21_V_per_m2": -7.08, "asymmetry": 0.0, "isotope": "87Rb", "quadrupole_coupling_size_MHz": 22.9, "highest_NQR_line_MHz": 11.4}, "K1": {"Vzz_1e21_V_per_m2": -1.49, "asymmetry": 0.0, "Vzz_axis": "along c", "isotope": "39K", "quadrupole_coupling_size_MHz": 2.17, "highest_NQR_line_MHz": 1.08}, "K2": {"Vzz_1e21_V_per_m2": 0.165, "asymmetry": 0.0, "Vzz_axis": "along c (towards a neighbouring O)", "isotope": "39K", "quadrupole_coupling_size_MHz": 0.241, "highest_NQR_line_MHz": 0.12}, "Se": {"Vzz_1e21_V_per_m2": -1.71, "asymmetry": 0.0}, "O1": {"Vzz_1e21_V_per_m2": 17.2, "asymmetry": 0.0, "isotope": "17O", "quadrupole_coupling_size_MHz": 10.6, "highest_NQR_line_MHz": 3.19}, "O2": {"Vzz_1e21_V_per_m2": 16.4, "asymmetry": 0.03, "isotope": "17O", "quadrupole_coupling_size_MHz": 10.1, "highest_NQR_line_MHz": 3.04}}}, "ground_state": {"method": "r²SCAN", "program": "dft", "energy_above_hull_meV_per_atom": 40, "magnetic_order": "none"}, "run_times": {"this_property": ["r²SCAN single point with electric field gradients (14 atoms, 144 k-points): 9 s on 4 vCPUs (Intel Xeon)."]}}